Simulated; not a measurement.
{"formula": "La8Rh5Au", "space_group": "I-4", "property": "orbital make-up of the electronic states", "method": {"name": "r²SCAN, with Löwdin's projections of the states", "program": "our DFT code", "known_error": "In our tests on 61 crystals, our DFT code and VASP agreed within 0.05 eV on a centre and 1 point on a share nine times in ten, but another choice of orbitals often changes a share by 10 to 60% of itself, and typically moves a centre by 0.1 eV, or by 0.3 for an early metal's d and 0.7 for a metal's p."}, "notes": ["Our DFT code projects the states on free atoms' orbitals, made orthogonal by Löwdin's method, and our own script averages over energy, so counts and shares are approximate.", "A shell's centre is the mean energy of the middle 80% of its filled states, over all its element's atoms, and its marks are the means around their 10% and 90% points. Its count includes its share of the bonds, so a formally empty shell has one too.", "Energies are from the Fermi level, and states are counted down to −12 eV, or −17 for La 5d. A shell may have gaps between its marks, so its centre is a mean and needn't be a level. Weight in a distant band can pull a mark far out, and the centre too.", "Densities of states are of both spins, and are converged to about 5%, except beside narrow peaks and in dips. Those at the Fermi level are averaged over about 0.1 eV, so beside a steep edge they take in its tail.", "The rest of the states lies in shells that aren't named, such as most elements' outer s, or in no orbital, as between the atoms. Most metals' empty p shells aren't projected on, so their neighbours' counts and shares take in part of that weight.", "The d shell of La is wide enough to take in part of the neighbours' states, so its weight in the filled states and at the Fermi level can be too high.", "The f shell of La is empty in the free atom, so its count is mixed in from other states, and its weight in the filled states and at the Fermi level depends much on the projection.", "These states are calculated without spin–orbit coupling, which would split Au 5d."], "values": {"filled_shells": {"La 5d": {"electrons_per_atom": 2.1, "centre_eV": -2.09, "lower_mark_eV": -3.7, "upper_mark_eV": -0.4}, "La 4f": {"electrons_per_atom": 0.2, "centre_eV": -2.01, "lower_mark_eV": -3.2, "upper_mark_eV": -0.4}, "Rh 4d": {"electrons_per_atom": 8.4, "centre_eV": -2.45, "lower_mark_eV": -3.1, "upper_mark_eV": -1.8}, "Au 5d": {"electrons_per_atom": 9.5, "centre_eV": -5.3, "lower_mark_eV": -5.4, "upper_mark_eV": -5.1}}, "states_at_the_fermi_level_per_eV_per_atom": 0.25, "mean_states_per_eV_per_atom_in_ranges_from_the_fermi_level": {"−1.5 to 0 eV": 0.47, "−0.3 to 0 eV": 0.53, "0 to 0.3 eV": 0.67, "0 to 1.5 eV": 1.11}, "shares_at_the_fermi_level_percent": {"La 5d": 60, "Rh 4d": 11, "La 4f": 7, "Au 5d": 1, "the rest": 22}, "states_at_the_fermi_level_per_eV_per_atom_of_its_element": {"La 5d": 0.26, "La 4f": 0.031, "Rh 4d": 0.074, "Au 5d": 0.021}}, "structure": {"cell": {"a": 9.144, "c": 8.909}, "sites": [["La", "8g", 0.0508, 0.2996, 0.9254], ["La", "8g", 0.0611, 0.1853, 0.3278], ["Rh", "2a", 0, 0, 0], ["Rh", "8g", 0.1334, 0.2449, 0.6251], ["Au", "2c", 0, 0.5, 0.25]], "relaxed_in": "r²SCAN", "starting_structure": "a calculated one from the Alexandria database"}, "ground_state": {"method": "r²SCAN", "program": "our DFT code", "energy_above_hull_meV_per_atom": 0, "magnetic_order": "none"}, "notes_on_the_results": {"notes": ["Within 1.5 eV of the Fermi level the density of states, per eV and atom and averaged over about 0.1 eV, is highest (1.57) at +1.45 eV. Within 1.5 eV of the Fermi level it is lowest (0.071) at −1.15 eV."]}, "run_times": {"this_property": ["Our DFT code, r²SCAN single point with density of states (14 atoms, 6×6×6 k-mesh, 11×11×11 k-mesh for the density of states): 81 s on 16 vCPUs (AMD EPYC)."]}}